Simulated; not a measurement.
{"material": "amorphous Ge₅₀Se₅₀", "family": "selector and phase-change alloys", "design": {"base": "Ge", "second": "Se", "second_percent": 50, "third": null, "third_percent": 0, "fourth": null, "fourth_percent": 0}, "nominal_atomic_percent": {"Ge": 50.0, "Se": 50.0}, "method": "One cell of this glass, which learned potentials quenched from the melt and DFT then relaxed. One cell's values scatter about the glass's. The melts were cooled under a load, which was chosen to bring six trial glasses near their measured densities. So fast a quench leaves more disorder than a real glass has, and the composition may really crystallise or unmix. VASP then calculated the cells in r²SCAN+rVV10 at one k-point, without spin. A learned potential proposes how the ions follow a strain or a field, and directions in which it slides are pinned. That can leave one cell's modulus a fifth too high. The moduli are Voigt's averages, an upper bound. Neighbours are counted within 0.4 Å of the sum of their covalent radii but not across four-membered rings, and their means are over the atoms. The mean bond length averages each kind of bond's median. The formation energy is from the elements' crystals and molecules, with no correction. The electrons' responses are plain r²SCAN's. The spectrum is of independent electrons on a finer mesh, with the empty bands raised by HSE06's shift. Tauc's line is fitted where α is 100,000 to 400,000 per cm. The index is at 1550 nm, from that spectrum alone. The index leaves out the defects' absorption, below the Tauc gap or under 0.25 eV in r²SCAN. A nearly gapless cell's index can be a fifth from the others'.", "check_against_measurements": {"summary": "Against measurements on chalcogenide films and glasses, this method's mean error, and its root-mean-square error in a change, were: density 3% low and 4% (32 cases, and 1 with no value); Young's modulus 14% low and 20% (32 cases); index 7% high and 11% (18 cases); dielectric constant κ 4% high and 24% (8 cases, and 2 with no value); Tauc gap 22% low and 29% (27 cases). Over amorphous materials of all sorts, they were 1% high and 2% for 50 bond lengths, and 1% high and 13% for 53 coordination numbers. Between like materials the Tauc gap did no better than predicting no change. There were too few cases to judge dielectric constant κ. No formation energy or thermal conductivity was compared.", "properties": {"density": {"bar": "met", "least_change_taken_as_resolved": "10%"}, "Young's modulus": {"bar": "missed, with an error in a change of 20%, against a bar of 13% and 44% for predicting no change", "least_change_taken_as_resolved": "22%"}, "refractive index": {"bar": "missed, with an error in a change of 11%, against a bar of 3.5% and 22% for predicting no change", "least_change_taken_as_resolved": "13%"}, "mean bond length": {"bar": "missed, with an error in a change of 2.7% among films, against a bar of 2% and 22% for predicting no change", "least_change_taken_as_resolved": "4%"}, "mean coordination number": {"bar": "missed, with an error in a change of 13% (15% among films), against a bar of 10% and 69% for predicting no change", "least_change_taken_as_resolved": "17%"}}, "failed": {"Tauc gap, between like materials": "an error in a change of 29%, against a bar of 9% and 24% for predicting no change"}}, "atoms_in_the_cell": {"Ge": 50, "Se": 50}, "density_g_per_cm3": 4.735, "youngs_modulus_gpa": 28.737, "mean_coordination": 3.08, "mean_bond_length_angstrom": 2.494, "formation_energy_ev_per_atom": -0.119, "static_dielectric_constant": 20.112, "refractive_index": 3.467, "tauc_gap_ev": 0.811, "bulk_modulus_gpa": 22.087, "shear_modulus_gpa": 11.198, "electronic_dielectric_constant": 10.739, "hse06_gap_between_levels_at_gamma_ev": 1.047, "failures": [], "structure_from_the_learned_potential": {"cubic_cell_side_angstrom": 13.81, "positions_angstrom": {"Ge": [[7.139, 7.591, 7.923], [4.423, 0.98, 0.726], [1.347, 11.3, 4.884], [3.977, 6.361, 10.981], [9.732, 8.074, 10.934], [4.029, 11.151, 1.908], [0.268, 5.824, 11.647], [11.958, 11.934, 3.996], [2.956, 12.175, 7.565], [0.644, 9.636, 2.179], [4.456, 3.411, 1.27], [11.226, 1.469, 5.074], [5.456, 2.479, 5.709], [9.097, 2.848, 7.898], [12.498, 0.117, 8.112], [13.096, 8.395, 13.372], [9.767, 12.301, 9.209], [3.652, 5.295, 7.015], [6.532, 4.985, 12.353], [13.047, 11.826, 11.517], [5.262, 11.743, 8.313], [1.216, 13.416, 8.877], [6.348, 10.201, 1.956], [11.724, 9.857, 5.675], [10.837, 4.963, 13.523], [6.193, 13.52, 3.598], [5.636, 12.786, 11.709], [11.172, 6.032, 6.946], [11.922, 8.61, 9.738], [11.942, 0.74, 1.158], [7.226, 8.973, 10.34], [2.517, 4.846, 0.523], [1.516, 4.791, 4.489], [3.84, 13.482, 2.792], [7.35, 10.992, 11.921], [10.398, 0.905, 11.354], [3.22, 12.402, 12.377], [11.527, 7.305, 3.15], [8.179, 0.077, 0.785], [5.105, 6.85, 1.193], [3.787, 8.45, 8.121], [4.23, 3.305, 3.7], [7.271, 3.95, 6.56], [7.052, 10.968, 6.667], [11.323, 3.914, 8.281], [8.886, 4.376, 11.486], [10.372, 3.725, 3.522], [13.14, 4.644, 0.906], [0.422, 3.131, 9.453], [8.971, 6.992, 6.239]], "Se": [[8.639, 10.155, 8.51], [4.754, 9.964, 9.904], [12.591, 2.854, 2.464], [6.275, 0.972, 12.907], [12.017, 5.366, 4.735], [6.638, 7.977, 2.702], [2.386, 0.564, 13.318], [6.498, 4.637, 1.008], [13.025, 13.459, 5.691], [0.185, 12.106, 2.615], [12.843, 0.306, 11.766], [1.125, 5.942, 2.24], [13.49, 8.65, 4.359], [1.572, 11.653, 10.696], [2.85, 13.162, 5.407], [1.977, 9.993, 7.371], [1.416, 5.259, 9.504], [6.228, 0.259, 5.937], [10.708, 7.468, 13.126], [3.742, 2.836, 7.262], [7.357, 1.562, 2.598], [12.126, 11.062, 9.326], [12.264, 10.722, 13.398], [9.765, 8.579, 4.568], [13.224, 2.622, 7.286], [3.027, 10.411, 13.664], [6.026, 5.368, 8.07], [12.705, 7.751, 7.601], [12.064, 3.519, 10.565], [2.894, 9.688, 3.452], [5.847, 13.706, 9.556], [4.055, 5.582, 4.451], [8.001, 10.198, 0.223], [9.65, 5.375, 1.796], [5.678, 8.848, 6.359], [8.038, 2.538, 10.024], [0.884, 3.397, 13.302], [2.089, 1.566, 9.953], [9.899, 1.755, 13.725], [4.543, 4.018, 11.519], [9.304, 6.005, 9.697], [7.542, 11.525, 3.547], [5.941, 7.347, 12.53], [2.002, 2.519, 3.663], [0.161, 8.409, 10.965], [8.054, 5.314, 4.786], [9.431, 12.203, 11.659], [2.356, 6.787, 12.87], [9.55, 0.802, 6.791], [10.467, 13.73, 3.159]]}}, "structure_relaxed_by_dft": {"cubic_cell_side_angstrom": 13.853, "positions_angstrom": {"Ge": [[7.224, 7.702, 7.863], [4.424, 0.986, 0.77], [1.293, 11.185, 4.904], [3.958, 6.297, 11.028], [9.815, 8.144, 10.944], [4.043, 11.218, 1.973], [0.301, 5.808, 11.719], [12.103, 12.023, 4.073], [3.003, 12.179, 7.6], [0.706, 9.679, 2.024], [4.395, 3.409, 1.326], [11.237, 1.512, 5.103], [5.41, 2.501, 5.759], [9.105, 2.876, 7.918], [12.578, 0.154, 8.112], [13.084, 8.317, 13.345], [9.945, 12.301, 9.237], [3.688, 5.352, 7.105], [6.523, 4.951, 12.443], [13.131, 11.848, 11.57], [5.318, 11.86, 8.378], [1.269, 13.482, 8.892], [6.346, 10.26, 2.012], [11.912, 9.795, 5.588], [10.762, 4.803, 13.465], [6.16, 13.58, 3.687], [5.564, 12.854, 11.771], [11.234, 6.076, 6.837], [12.052, 8.528, 9.668], [11.908, 0.7, 1.144], [7.281, 9.033, 10.325], [2.449, 4.822, 0.597], [1.569, 5.038, 4.597], [3.809, 13.555, 2.847], [7.312, 11.067, 11.919], [10.342, 0.875, 11.404], [3.182, 12.475, 12.496], [11.558, 7.182, 3.0], [8.159, 0.0, 0.905], [5.103, 6.898, 1.164], [3.913, 8.508, 8.077], [4.198, 3.366, 3.771], [7.269, 3.969, 6.568], [7.143, 11.147, 6.739], [11.318, 3.993, 8.223], [8.848, 4.44, 11.511], [10.343, 3.637, 3.451], [13.051, 4.762, 0.929], [0.411, 3.155, 9.518], [9.027, 7.044, 6.146]], "Se": [[8.743, 10.196, 8.518], [4.827, 9.991, 9.911], [12.565, 2.829, 2.391], [6.33, 0.943, 13.019], [12.064, 5.284, 4.673], [6.693, 8.009, 2.662], [2.334, 0.584, 13.456], [6.455, 4.627, 1.052], [13.135, 13.671, 5.661], [0.235, 12.128, 2.611], [12.846, 0.279, 11.779], [1.248, 6.063, 2.296], [13.53, 8.577, 4.142], [1.613, 11.682, 10.753], [2.849, 13.037, 5.376], [2.008, 9.976, 7.504], [1.517, 5.243, 9.58], [6.189, 0.286, 6.034], [10.684, 7.334, 13.084], [3.752, 2.882, 7.362], [7.38, 1.559, 2.701], [12.266, 11.044, 9.378], [12.32, 10.691, 13.416], [9.88, 8.578, 4.434], [13.276, 2.68, 7.328], [3.118, 10.439, 13.742], [6.083, 5.474, 8.062], [12.905, 7.649, 7.519], [12.049, 3.692, 10.493], [2.87, 9.693, 3.455], [5.637, 0.027, 9.653], [4.157, 5.654, 4.56], [7.907, 10.241, 0.205], [9.631, 5.324, 1.728], [5.749, 9.056, 6.307], [8.076, 2.561, 10.089], [0.778, 3.436, 13.378], [2.092, 1.58, 10.009], [9.842, 1.688, 13.797], [4.539, 3.953, 11.615], [9.265, 6.049, 9.734], [7.523, 11.577, 3.635], [6.026, 7.316, 12.546], [1.929, 2.696, 3.813], [0.204, 8.398, 11.0], [8.084, 5.288, 4.769], [9.452, 12.259, 11.695], [2.384, 6.761, 12.965], [9.64, 0.781, 6.916], [10.498, 13.753, 3.224]]}}, "run_times": ["melt and quench on a learned NEP in LAMMPS, and an anneal on PET-MAD-S 1.6, 6 runs (100 atoms): 1,397 to 1,467 s each on 4 vCPUs (AMD EPYC).", "r²SCAN+rVV10 relaxation in VASP, 6 runs (100 atoms): 383 to 1,181 s each on 16 vCPUs (AMD EPYC, Intel Xeon).", "r²SCAN response to a field in VASP, 4 runs (100 atoms): 1,326 to 2,323 s each on 16 vCPUs (AMD EPYC, Intel Xeon).", "r²SCAN+rVV10 force constants in VASP, 4 runs (100 atoms): 348 to 622 s each on 16 vCPUs (AMD EPYC, Intel Xeon).", "r²SCAN+rVV10 elastic constants in VASP, 6 runs (100 atoms): 581 to 1,309 s each on 16 vCPUs (Intel Xeon).", "HSE06 levels in VASP, 4 runs (100 atoms): 147 to 205 s each on 16 vCPUs (AMD EPYC, Intel Xeon).", "r²SCAN optical spectrum in VASP, 4 runs (100 atoms): 354 to 462 s each on 16 vCPUs (AMD EPYC, Intel Xeon)."]}